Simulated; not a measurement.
{"formula": "Sc4RuIr3", "space_group": "I4/mmm", "property": "Mössbauer parameters", "of": {"nucleus": "99Ru"}, "method": {"name": "r²SCAN", "program": "dft", "known_error": "In our tests its isomer shifts missed 11 measured ones by 0.06 mm/s on average, of a range of 1.9."}, "notes": ["The parameters are for atoms at rest. Velocities are for the γ ray of 89.4 keV. The coupling is eQVzz, for the excited level's tabulated quadrupole moment Q of +231 mb (Stone, IAEA, INDC(NDS)-0833, 2021).", "The isomer shift is against Ru metal, from the density at the nucleus by a straight line that is fitted to the measured shifts of 11 sites. Four of those are complex ions, which we calculated in salts of our own choice. We haven't compared this nucleus's calculated couplings with measured ones.", "Spin–orbit coupling is left out, which can move the gradients at and beside Ir. In our tests it moved some heavy elements' by next to nothing, and Bi's in Bi₂Se₃ by over half."], "structure": {"cell": {"a": 4.528, "c": 12.836}, "sites": [["Sc", "8g", 0, 0.5, 0.1238], ["Ru", "2a", 0, 0, 0], ["Ir", "2b", 0, 0, 0.5], ["Ir", "4e", 0, 0, 0.2497]], "relaxed_in": "r²SCAN", "starting_structure": "a calculated one from the Alexandria database"}, "values": {"sites": {"Ru": {"isomer_shift_mm_per_s": -0.2, "quadrupole_coupling_mm_per_s": 0.05, "Vzz_1e21_V_per_m2": 0.68, "asymmetry": 0, "Vzz_axis": "along c"}}}, "ground_state": {"method": "r²SCAN", "program": "dft", "energy_above_hull_meV_per_atom": 1, "magnetic_order": "none"}, "notes_on_the_results": {"notes": ["By Löwdin's projections, Ru's d orbitals hold 7.60 electrons, and dxy + dx²−y² − (dxz + dyz)/2 − dz² is +0.01, with z along the axis of Vzz. These counts move charge from anions to cations, so they compare only between sites with like neighbours, and to about 0.03 electron. A positive imbalance makes Vzz more positive, but uneven p orbitals, which aren't counted, often outweigh it."]}, "run_times": {"this_property": ["r²SCAN single point with electric field gradients (8 atoms, 3,087 k-points): 11 s on 16 vCPUs (AMD EPYC).", "r²SCAN single point with electric field gradients (8 atoms, 1,600 k-points): 23 s on 4 vCPUs (AMD EPYC).", "r²SCAN single point (8 atoms, 800 k-points): 20 s on 4 vCPUs (AMD EPYC).", "Together these used 5.8 vCPU-minutes."]}}